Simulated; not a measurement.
{"formula": "CaGeSeO6", "space_group": "P-31c", "property": "band gap under pressure", "method": {"name": "r²SCAN, from cells of slightly less and more volume with the shape and atoms relaxed, at 0 K", "program": "dft", "known_error": "In our tests of r²SCAN on nine mostly stiff crystals without moments, the gap's dE/d ln V was on average 1.0 eV from the measured one and its dE/dP 7 meV per GPa, though a soft crystal's error per GPa can be many times that."}, "notes": ["The remaining notes are on the crystal's structure and ground state.", "The gap in r²SCAN is typically 20 to 30% too narrow, by our tests."], "values": {"gap_slope_with_pressure_meV_per_GPa": 50.7, "gap_slope_with_log_volume_eV": -5.97, "least_direct_gap_slope_with_log_volume_eV": -6.04, "hydrostatic_bulk_modulus_GPa": 118}, "structure": {"cell": {"a": 4.873, "c": 10.151}, "sites": [["Ca", "2b", 0, 0, 0], ["Ge", "2c", "1/3", "2/3", 0.25], ["Se", "2d", "2/3", "1/3", 0.25], ["O", "12i", 0.0133, 0.3826, 0.6485]], "relaxed_in": "r²SCAN", "starting_structure": "a calculated one from the Alexandria database"}, "ground_state": {"method": "r²SCAN", "program": "dft", "energy_above_hull_meV_per_atom": 83, "band_gap_eV": 3.72, "magnetic_order": "none"}, "notes_on_the_results": {"notes": ["With 2% less and more volume (steps of 0.02 in ln V), and the shape and atoms relaxed, the pressure changes by +2.47 and −2.24 GPa, which is a bulk modulus of 118 GPa. Each 1% of volume changes a by 0.19% and c by 0.63%.", "The r²SCAN gap changes by +121 meV when squeezed and by −118 meV when stretched, so dE/d ln V is −5.97 eV and dE/dP is 50.7 meV per GPa.", "The least direct gap changes by +123 meV when squeezed and by −119 meV when stretched, so its dE/d ln V is −6.04 eV and its dE/dP is 51.4 meV per GPa."]}, "run_times": {"this_property": ["r²SCAN relaxation in a fixed cell, 5 runs (18 atoms, 256 k-points): from 10 s (2 steps) to 21 s (4 steps) on 16 vCPUs (Intel Xeon), summing to 73 s.", "r²SCAN single point with band energies, 3 runs (18 atoms, bands at 30 k-points): from 15 s to 16 s (both of those: 75 k-points) on 4 vCPUs (Intel Xeon), summing to 46 s.", "Together these used 23 vCPU-minutes."]}}